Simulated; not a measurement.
{"material": "amorphous Zn₀.₈B₀.₂O₁.₁ on Si", "family": "amorphous insulators on silicon, germanium and other cubic channels", "design": {"channel": "Si", "host": "Zn", "guest": "B", "share": 0.2, "nitrogen": 0}, "what": "one cell of amorphous Zn₀.₈B₀.₂O₁.₁", "formula": "Zn56B14O77", "method": "Quenched from the melt with the learned potential PET-MAD, which also gave the vibrations, and relaxed with its cell in r²SCAN (our DFT code). The gap with vibrations is from one snapshot, so its difference from the gap at rest is noisy. A gap is at Γ. It passes over one filled level for every 20 anions, and up to as many empty ones that are spread over fewer than ten atoms. The optical permittivity is from r²SCAN in VASP.", "check_against_measurements": {"summary": "This method failed its check, against internal photoemission from one group on 12 channels and photoemission from seven groups on silicon. Between channels, a change in the insulator's conduction edge over the channel's valence edge was 0.68 eV off (root mean square), where 0.5 was allowed and predicting no change gives 0.70. A change of insulator was 0.69 eV off for electrons, against 0.64, and 0.87 for holes, against 0.92. Without silica, both were about twice as far off as predicting no change. Against internal photoemission, the conduction edges of insulators other than silica lay 0.5 eV too low on silicon, on average, and 0.5 eV too high on germanium. Barriers for holes were 0.7 eV too high on average, and Al₂O₃'s and HfO₂'s on silicon 0.9 to 2.3 eV too high. Nine of the alloy channels weren't compared, SiGe among them. The channel's gap, which the barrier for electrons subtracts, is unchecked, as are the density, the permittivity and the bonds.", "properties": {}}, "caveats": ["By our own rule, a cell is partly crystallised if its cations' strongest Bragg peak is over half a perfect crystal's. Glassy ones have 0.15 to 0.4 of it, and some lie between.", "The hybrid's gaps of these glasses can miss those of real films by about 2 eV either way. Silica's is 9.9 eV against a measured 8.9 (Afanas'ev and Stesmans, 2000)."], "quench_ps": 15.3, "partly_crystallised": false, "density_g_cm3": 4.484, "optical_permittivity_zz": 3.359, "gap_ev": {"r2scan": 2.09, "hse06": 3.345, "dielectric_dependent_pbe0": 4.546, "dielectric_dependent_pbe0_with_vibrations": 4.39}, "cations": {"B": {"anions_around": 3.0, "median_bond_angstrom": 1.37}, "Zn": {"anions_around": 4.071, "median_bond_angstrom": 1.988}}, "largest_force_left_ev_angstrom": 0.032, "structure_from_learned_potential": {"lattice_angstrom": [[12.354, 0.0, 0.0], [0.0, 12.354, 0.0], [0.0, 0.0, 12.354]], "sites_fractional": [["O", 0.9413, 0.4108, 0.3636], ["O", 0.4004, 0.5521, 0.2259], ["Zn", 0.2299, 0.5747, 0.9098], ["O", 0.2708, 0.7257, 0.8744], ["O", 0.0969, 0.2726, 0.2859], ["O", 0.411, 0.8328, 0.7999], ["B", 0.5037, 0.9653, 0.4177], ["Zn", 0.8036, 0.2728, 0.0641], ["Zn", 0.6421, 0.4935, 0.8057], ["Zn", 0.3457, 0.8019, 0.3156], ["Zn", 0.6175, 0.6922, 0.7162], ["O", 0.8849, 0.7524, 0.6536], ["O", 0.4908, 0.1577, 0.2024], ["O", 0.9849, 0.2058, 0.7513], ["Zn", 0.7836, 0.8857, 0.6556], ["Zn", 0.5666, 0.8581, 0.2269], ["O", 0.7904, 0.2284, 0.7607], ["O", 0.0963, 0.5867, 0.9977], ["Zn", 0.1646, 0.8352, 0.9011], ["Zn", 0.5767, 0.765, 0.9668], ["O", 0.2575, 0.6054, 0.6227], ["O", 0.4211, 0.7624, 0.9832], ["O", 0.7069, 0.5561, 0.6823], ["Zn", 0.0563, 0.4867, 0.4519], ["B", 0.1488, 0.911, 0.2151], ["O", 0.144, 0.5946, 0.7791], ["O", 0.896, 0.2102, 0.5259], ["O", 0.3669, 0.4845, 0.4558], ["O", 0.6917, 0.2021, 0.3707], ["B", 0.1708, 0.3562, 0.2762], ["B", 0.1111, 0.6116, 0.1038], ["O", 0.268, 0.9392, 0.9529], ["B", 0.1477, 0.1441, 0.4733], ["O", 0.6737, 0.4455, 0.4055], ["O", 0.468, 0.037, 0.7416], ["O", 0.4736, 0.9727, 0.1489], ["Zn", 0.9943, 0.1644, 0.006], ["O", 0.609, 0.5456, 0.1286], ["O", 0.6565, 0.8096, 0.0997], ["Zn", 0.1084, 0.6915, 0.294], ["O", 0.0213, 0.7977, 0.8682], ["B", 0.8656, 0.1114, 0.2157], ["Zn", 0.9235, 0.8837, 0.2658], ["O", 0.8462, 0.6212, 0.9883], ["Zn", 0.5427, 0.9038, 0.7468], ["Zn", 0.8828, 0.4533, 0.9424], ["O", 0.1416, 0.1962, 0.5696], ["O", 0.204, 0.6514, 0.1466], ["Zn", 0.8755, 0.6495, 0.1353], ["O", 0.53, 0.6517, 0.5808], ["O", 0.0193, 0.9753, 0.6625], ["Zn", 0.4402, 0.4161, 0.9218], ["Zn", 0.8266, 0.4932, 0.4143], ["Zn", 0.1426, 0.1228, 0.277], ["O", 0.4639, 0.319, 0.4105], ["Zn", 0.5609, 0.2486, 0.0918], ["O", 0.8077, 0.9337, 0.8083], ["O", 0.8445, 0.827, 0.3935], ["B", 0.4449, 0.4102, 0.4722], ["Zn", 0.5042, 0.3177, 0.6731], ["O", 0.7262, 0.4315, 0.9205], ["O", 0.1427, 0.7482, 0.657], ["O", 0.6961, 0.3112, 0.2083], ["O", 0.6066, 0.7314, 0.3411], ["O", 0.8108, 0.572, 0.2571], ["Zn", 0.3602, 0.8842, 0.0835], ["O", 0.0723, 0.8438, 0.2602], ["Zn", 0.758, 0.6994, 0.3438], ["B", 0.1855, 0.6512, 0.6943], ["O", 0.4781, 0.0684, 0.4557], ["Zn", 0.337, 0.0072, 0.8176], ["Zn", 0.535, 0.6369, 0.2334], ["Zn", 0.2495, 0.2345, 0.681], ["Zn", 0.568, 0.1245, 0.3277], ["Zn", 0.6843, 0.2841, 0.8674], ["O", 0.8869, 0.119, 0.11], ["O", 0.7952, 0.0119, 0.558], ["Zn", 0.0062, 0.2819, 0.6124], ["O", 0.1144, 0.0116, 0.1754], ["O", 0.1623, 0.4501, 0.3366], ["Zn", 0.2872, 0.2422, 0.0962], ["Zn", 0.3981, 0.5801, 0.5789], ["Zn", 0.3671, 0.2051, 0.4562], ["O", 0.8515, 0.2147, 0.2694], ["B", 0.7379, 0.904, 0.8877], ["Zn", 0.9117, 0.722, 0.4985], ["Zn", 0.8541, 0.6, 0.7014], ["O", 0.6741, 0.2129, 0.0022], ["Zn", 0.954, 0.0565, 0.548], ["O", 0.3297, 0.0957, 0.1167], ["Zn", 0.1809, 0.0448, 0.0285], ["O", 0.7941, 0.8879, 0.9881], ["Zn", 0.1705, 0.2536, 0.8796], ["Zn", 0.7644, 0.9667, 0.4117], ["B", 0.7429, 0.2466, 0.2837], ["Zn", 0.6454, 0.5462, 0.5332], ["Zn", 0.6839, 0.4691, 0.2411], ["O", 0.2396, 0.1385, 0.4091], ["O", 0.2563, 0.3479, 0.2053], ["O", 0.1914, 0.3533, 0.7729], ["B", 0.8915, 0.2282, 0.8088], ["O", 0.5376, 0.3701, 0.8135], ["Zn", 0.5611, 0.7741, 0.4907], ["O", 0.0253, 0.602, 0.1795], ["O", 0.8492, 0.0223, 0.2777], ["O", 0.4384, 0.7631, 0.1955], ["O", 0.1514, 0.2048, 0.0196], ["O", 0.5114, 0.4312, 0.5627], ["O", 0.6028, 0.9631, 0.3571], ["Zn", 0.0158, 0.8272, 0.7041], ["B", 0.4307, 0.0737, 0.1556], ["Zn", 0.0768, 0.4576, 0.7368], ["O", 0.0406, 0.6493, 0.4395], ["Zn", 0.9423, 0.4551, 0.2139], ["Zn", 0.2897, 0.5442, 0.3332], ["Zn", 0.3834, 0.4324, 0.1398], ["O", 0.6323, 0.8841, 0.878], ["B", 0.3704, 0.7738, 0.8814], ["Zn", 0.1759, 0.7016, 0.5103], ["O", 0.9012, 0.2551, 0.9161], ["O", 0.6096, 0.6436, 0.8701], ["O", 0.0421, 0.0317, 0.9275], ["Zn", 0.6943, 0.5696, 0.0015], ["O", 0.4442, 0.8748, 0.4305], ["Zn", 0.3562, 0.6524, 0.0971], ["O", 0.2252, 0.1184, 0.7924], ["O", 0.0267, 0.4325, 0.5921], ["O", 0.6172, 0.2206, 0.5972], ["O", 0.8423, 0.8056, 0.1541], ["O", 0.3866, 0.231, 0.6123], ["O", 0.7875, 0.6211, 0.4871], ["Zn", 0.9612, 0.2539, 0.3871], ["O", 0.3498, 0.5192, 0.9893], ["O", 0.6331, 0.8315, 0.6365], ["Zn", 0.0756, 0.0688, 0.7704], ["O", 0.2544, 0.8821, 0.209], ["Zn", 0.5005, 0.1119, 0.6167], ["Zn", 0.9352, 0.9251, 0.9113], ["O", 0.9028, 0.3908, 0.0846], ["O", 0.9402, 0.5198, 0.8062], ["O", 0.252, 0.6953, 0.3778], ["O", 0.426, 0.3161, 0.0464], ["O", 0.0563, 0.0992, 0.4244], ["B", 0.7626, 0.8346, 0.0838], ["Zn", 0.6219, 0.3116, 0.4671], ["Zn", 0.982, 0.6459, 0.8999], ["Zn", 0.7661, 0.1704, 0.6103]]}, "structure_after_r2scan": {"lattice_angstrom": [[12.416, -0.03, -0.022], [-0.03, 12.549, 0.088], [-0.022, 0.088, 11.99]], "sites_fractional": [["O", 0.9379, 0.4112, 0.3614], ["O", 0.4008, 0.5529, 0.2304], ["Zn", 0.226, 0.572, 0.9076], ["O", 0.2801, 0.7199, 0.855], ["O", 0.0904, 0.278, 0.2811], ["O", 0.4518, 0.7654, 0.7775], ["B", 0.4996, 0.9602, 0.4211], ["Zn", 0.7911, 0.3042, 0.0526], ["Zn", 0.6468, 0.4899, 0.8157], ["Zn", 0.3561, 0.7969, 0.316], ["Zn", 0.589, 0.6851, 0.7241], ["O", 0.8892, 0.7614, 0.652], ["O", 0.4931, 0.1478, 0.1976], ["O", 0.9805, 0.2123, 0.7596], ["Zn", 0.7804, 0.8799, 0.6534], ["Zn", 0.5718, 0.856, 0.2247], ["O", 0.787, 0.2278, 0.7642], ["O", 0.0918, 0.5826, 0.9945], ["Zn", 0.1756, 0.8279, 0.8881], ["Zn", 0.5816, 0.7611, 0.9706], ["O", 0.2492, 0.607, 0.6279], ["O", 0.423, 0.7606, 0.9763], ["O", 0.6915, 0.5615, 0.6871], ["Zn", 0.0569, 0.4908, 0.4447], ["B", 0.1668, 0.912, 0.2133], ["O", 0.1298, 0.6052, 0.7809], ["O", 0.8865, 0.2134, 0.5259], ["O", 0.3543, 0.4736, 0.4667], ["O", 0.6855, 0.2016, 0.3699], ["B", 0.1692, 0.3547, 0.2731], ["B", 0.1091, 0.6116, 0.1016], ["O", 0.2714, 0.9364, 0.9372], ["B", 0.1397, 0.1518, 0.468], ["O", 0.6778, 0.4433, 0.417], ["O", 0.4553, 0.0188, 0.7388], ["O", 0.4799, 0.9671, 0.1366], ["Zn", 0.9969, 0.1593, 0.021], ["O", 0.6098, 0.5428, 0.1364], ["O", 0.6674, 0.8047, 0.1033], ["Zn", 0.1189, 0.7022, 0.2875], ["O", 0.0273, 0.8034, 0.8691], ["B", 0.8764, 0.1054, 0.2331], ["Zn", 0.9307, 0.891, 0.269], ["O", 0.8466, 0.6284, 0.987], ["Zn", 0.5398, 0.8959, 0.7441], ["Zn", 0.8847, 0.4737, 0.9388], ["O", 0.1308, 0.2085, 0.5642], ["O", 0.2037, 0.6513, 0.1417], ["Zn", 0.8775, 0.6557, 0.1387], ["O", 0.5211, 0.6447, 0.5719], ["O", 0.0236, 0.9852, 0.6608], ["Zn", 0.4431, 0.4221, 0.9254], ["Zn", 0.8304, 0.4896, 0.4277], ["Zn", 0.1063, 0.1268, 0.2596], ["O", 0.4561, 0.3178, 0.4099], ["Zn", 0.5598, 0.2556, 0.0966], ["O", 0.8083, 0.9362, 0.8055], ["O", 0.848, 0.8257, 0.3958], ["B", 0.4369, 0.4045, 0.4772], ["Zn", 0.4994, 0.3113, 0.6787], ["O", 0.7313, 0.424, 0.9317], ["O", 0.1472, 0.7594, 0.6575], ["O", 0.692, 0.3187, 0.2092], ["O", 0.6139, 0.728, 0.3457], ["O", 0.8124, 0.575, 0.2635], ["Zn", 0.3645, 0.8822, 0.0709], ["O", 0.0823, 0.8563, 0.2636], ["Zn", 0.7639, 0.697, 0.3533], ["B", 0.1817, 0.6604, 0.698], ["O", 0.473, 0.062, 0.4554], ["Zn", 0.3292, 0.0342, 0.8195], ["Zn", 0.5381, 0.6349, 0.2387], ["Zn", 0.2385, 0.2506, 0.6761], ["Zn", 0.5682, 0.1149, 0.3279], ["Zn", 0.6759, 0.2773, 0.8663], ["O", 0.9618, 0.0996, 0.1653], ["O", 0.7913, 0.0124, 0.5602], ["Zn", 0.9946, 0.2873, 0.6147], ["O", 0.1558, 0.0138, 0.173], ["O", 0.1603, 0.451, 0.3279], ["Zn", 0.296, 0.2341, 0.1001], ["Zn", 0.3864, 0.5846, 0.5757], ["Zn", 0.3577, 0.2051, 0.4534], ["O", 0.8406, 0.2103, 0.2552], ["B", 0.7388, 0.9084, 0.8878], ["Zn", 0.9247, 0.7247, 0.4973], ["Zn", 0.841, 0.6056, 0.6777], ["O", 0.6729, 0.2119, 0.0091], ["Zn", 0.9464, 0.0628, 0.5484], ["O", 0.3559, 0.0975, 0.0707], ["Zn", 0.1886, 0.046, 0.0144], ["O", 0.7962, 0.8996, 0.9916], ["Zn", 0.1625, 0.2674, 0.8854], ["Zn", 0.758, 0.9577, 0.4158], ["B", 0.736, 0.2449, 0.2793], ["Zn", 0.6339, 0.539, 0.5376], ["Zn", 0.6861, 0.4716, 0.2519], ["O", 0.2316, 0.1392, 0.408], ["O", 0.2597, 0.3392, 0.2091], ["O", 0.1807, 0.3656, 0.773], ["B", 0.8855, 0.2215, 0.8192], ["O", 0.5398, 0.3667, 0.8194], ["Zn", 0.5644, 0.7726, 0.4933], ["O", 0.0259, 0.608, 0.1813], ["O", 0.8337, 0.0178, 0.2832], ["O", 0.4487, 0.7588, 0.1935], ["O", 0.1547, 0.2045, 0.0247], ["O", 0.5092, 0.4234, 0.5647], ["O", 0.5986, 0.9574, 0.3592], ["Zn", 0.0171, 0.8381, 0.6995], ["B", 0.443, 0.069, 0.1345], ["Zn", 0.067, 0.4692, 0.7308], ["O", 0.0484, 0.6526, 0.435], ["Zn", 0.9439, 0.4628, 0.211], ["Zn", 0.2876, 0.542, 0.3366], ["Zn", 0.3772, 0.4333, 0.1467], ["O", 0.634, 0.8839, 0.879], ["B", 0.3864, 0.7489, 0.866], ["Zn", 0.1792, 0.7087, 0.5093], ["O", 0.8905, 0.2286, 0.9325], ["O", 0.6081, 0.6323, 0.8869], ["O", 0.0432, 0.033, 0.9315], ["Zn", 0.6986, 0.5706, 0.0107], ["O", 0.4419, 0.8701, 0.4371], ["Zn", 0.3584, 0.6523, 0.0984], ["O", 0.219, 0.1368, 0.796], ["O", 0.0171, 0.4347, 0.586], ["O", 0.6088, 0.2127, 0.6022], ["O", 0.8546, 0.8101, 0.1537], ["O", 0.38, 0.2273, 0.6177], ["O", 0.8051, 0.615, 0.5058], ["Zn", 0.9559, 0.2595, 0.3851], ["O", 0.348, 0.5219, 0.9873], ["O", 0.632, 0.8255, 0.634], ["Zn", 0.0727, 0.0786, 0.7732], ["O", 0.2636, 0.8637, 0.1996], ["Zn", 0.49, 0.1073, 0.6173], ["Zn", 0.9389, 0.9264, 0.9097], ["O", 0.9096, 0.3991, 0.0775], ["O", 0.9292, 0.5319, 0.7939], ["O", 0.2606, 0.6924, 0.3793], ["O", 0.4283, 0.3238, 0.0531], ["O", 0.0456, 0.1086, 0.419], ["B", 0.7708, 0.8377, 0.0862], ["Zn", 0.6144, 0.3081, 0.4678], ["Zn", 0.9826, 0.6537, 0.8869], ["Zn", 0.7584, 0.1662, 0.6117]]}, "run_times": ["r²SCAN and HSE06 on the channel's crystal in our DFT code (8 atoms): 26 s on 16 vCPUs (Intel Xeon).", "melt, quench and vibrations of the glass with PET-MAD, 6 runs (147 atoms): 1,580 to 2,356 s each on 4 vCPUs (Intel Xeon).", "r²SCAN relaxation of the glass in our DFT code, 6 runs (147 atoms): 173 to 1,139 s each on 16 vCPUs (AMD EPYC, Intel Xeon).", "levels of the glass in our DFT code, once with HSE06 and twice with dielectric-dependent PBE0, 6 runs (147 atoms): 688 to 1,293 s each on 16 vCPUs (AMD EPYC, Intel Xeon).", "melt and quench of the insulator on the channel with PET-MAD, 10 runs (251 atoms): 679 to 1,970 s each on 16 vCPUs (AMD EPYC, Intel Xeon).", "r²SCAN relaxation of the stack in our DFT code, 10 runs (251 atoms): 156 to 364 s each on 16 vCPUs (AMD EPYC, Intel Xeon)."]}